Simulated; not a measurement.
{"step": "Ta((CH3)3CN)(N(CH3)2)3* → Ta((CH3)3CN)(N(CH3)2)2* + N(CH3)2*", "face": "Al₃Ta(110)", "about": "Part of a network of reactions for the thermal atomic layer deposition of Al3Ta on itself. The slab was cut from the crystal at rev-vdW-DF2's lattice (a = 3.846, c = 8.550 Å), and is 8.1 Å thick, with its lowest 57% of atoms held and Al outermost. In rev-vdW-DF2 it had the lowest surface energy of 23 endings of 9 low-index faces that aren't polar, each in its smallest cell, at chemical potentials midway between those of the film's equilibria with its two neighbouring solids. In rev-vdW-DF2's tests of this slab with Cl, CO and an adatom, a finer k-mesh than the energies' moved an energy of adsorption by up to 0.01 eV (0.7%), a wider cell (where the site was the same) by 0.01 eV (0.6%), and more held layers by 0.04 eV (2.3%), where the percentages are of those energies' mean size.", "method": "Plane-wave PAW DFT in our DFT code. rev-vdW-DF2 made the structures and vibrations, from starts that learned potentials proposed, and r²SCAN+rVV10, optB88-vdW and RPBE are single points on those structures. optB88-vdW is close kin to rev-vdW-DF2, so their agreement shows little, and RPBE has no dispersion, so it binds large fragments too weakly. A star marks what is adsorbed. Each fragment is alone in its cell on a clean face, where a film that grows is crowded and rough. Energies are electronic, with no zero-point energy unless they say so. The slab is Al88Ta24, with its lowest 64 atoms held, in a cell of 1.86 nm² by 27.5 Å, with a dipole correction. Its k-mesh is 2×2 shifted for structures and 3×3 shifted for energies, which are extrapolated from a Gaussian smearing of 0.2 eV. Each energy had a search for lower electronic states. rev-vdW-DF2's also tested for a magnet, and the other methods have spin only where it found one. Wavenumbers are with the slab held still, so by the reduced mass the stretch of a bond to one of its atoms is too low, by up to about half where that atom is much the lighter. Reactants and products are each at their lowest found, and apart, from runs that aren't among those timed here. For a metal complex that any cycle doses, a whole silane, H2, O2, O3 and N2O, that is only among the forms in which it lands from the gas. Free molecules and solids were relaxed in rev-vdW-DF2 too, in cells and meshes of their own, and each method has one cutoff for them and the slab. Atoms count as bonded within 1.22 times the sum of their covalent radii plus 0.1 Å, and hollows of different stacking aren't told apart.", "search": "The learned potential PET-MAD began 18 scans and 40 guesses with the bonds half made, and refined the lowest, which it also tried at 24 other places. Another learned potential climbed from 32 copies of the lowest tops. DFT tried 2 of the lowest paths, and a lower one may exist. Moves between sites and conformers are taken to be faster than the step. One calculator jumped between all these structures, which is the likely cause of any warning on its trajectory's energy.", "known_errors": ["Against 15 barriers of small molecules on Ru, Rh, Ir and NiAl, derived from measurements (three are those of functionals that match molecular beams, one of them RPBE), the mean absolute error was 0.41 eV (46% of the mean size) in rev-vdW-DF2, 0.50 (55%) in r²SCAN+rVV10, 0.35 (39%) in optB88-vdW and 0.16 (18%) in RPBE. On average rev-vdW-DF2 put the 7 from the gas 0.56 eV (77%) too low, the 5 splittings on the surface 0.29 eV (31%) too low and the 3 recombinations 0.28 eV (22%) too high. In rev-vdW-DF2, 29 differences between them of over 0.2 eV (0.87 on average) were 58% off, and 86% had the right sign. So rev-vdW-DF2 missed our pass mark (0.2 eV and 25%, with differences under 50% off and 85% right in sign). RPBE met it. Trends between faces are barely tested. No measured case had a halogen, a precursor or a large ligand, or was on Mo or a silicide.", "In all 26 whole reactions that were checked against tabulated enthalpies (of metal halides, carbonyls and RuO₄), all four methods put the way from the gaseous precursor to the film too far uphill, by a mean 1.6 to 1.9 eV a molecule (47% to 57% of the mean size). Their spread doesn't show this error, and how it's shared among the steps is unknown.", "A random 162 steps were searched again on PET-MAD alone, about three times as hard and from another seed. In rev-vdW-DF2 its top was over 0.1 eV lower (about 14% of a typical barrier) in 24, and that much higher in 11. Only 10 of the lower ones were converged saddles that lead to the products, and those were at most 0.5 eV lower.", "As a test of the program alone, VASP made r²SCAN+rVV10 single points on the same structures for 1099 steps of smaller fragments without spin. Its barriers differed from our DFT code's by a mean 0.004 eV (0.6% of their mean size), and by at most 0.03."], "outcome": "The top is a saddle that was converged on DFT's forces, with a negative curvature along its mode. DFT relaxations from its two sides gave the structures before and after it. Those could stop at 0.05 eV/Å, so either may be a shelf and no true minimum.", "top_above_the_reactants_eV": {"rev-vdW-DF2": 0.63, "r²SCAN+rVV10": 0.68, "optB88-vdW": 0.63, "RPBE": 0.45, "range": "0.23 eV, 38% of their mean size (0.05 eV without RPBE)"}, "top_above_the_free_molecule_eV": {"rev-vdW-DF2": -1.95, "r²SCAN+rVV10": -2.12, "optB88-vdW": -2.07, "RPBE": 0.77, "range": "2.89 eV, 167% of their mean size (0.17 eV without RPBE)", "signs": "differ, but only by RPBE's"}, "reaction_energy_eV": {"rev-vdW-DF2": -0.67, "r²SCAN+rVV10": -0.63, "optB88-vdW": -0.63, "RPBE": -1.12, "range": "0.49 eV, 64% of their mean size (0.04 eV without RPBE)", "signs": "agree"}, "rates": {"about": "By transition-state theory, at kT/h over the highest in free energy of the top and the two sides, with no tunnelling, diffusion or count of equivalent paths. Where two fragments meet, a constant is per site, and is to be multiplied by both coverages. The adsorbate's atoms vibrate harmonically on a rigid slab, with imaginary modes and those under 50 cm⁻¹ raised to that, which understates the entropy of what is loosely bound.", "°C": [200, 300, 400], "forward": {"rev-vdW-DF2_zero_point_change_to_the_top_eV": -0.06, "rev-vdW-DF2_prefactor_over_the_top_at_300_°C_per_s": "3.7e+13", "log10_rate_constant_per_s": {"rev-vdW-DF2": [7.3, 8.5, 9.3], "r²SCAN+rVV10": [6.8, 8.1, 8.9], "optB88-vdW": [7.4, 8.5, 9.3], "RPBE": [9.3, 10.1, 10.6], "range": [2.5, 2.0, 1.7], "range_without_RPBE": [0.6, 0.4, 0.4]}}, "backward": {"rev-vdW-DF2_zero_point_change_to_the_top_eV": -0.01, "rev-vdW-DF2_prefactor_over_the_top_at_300_°C_per_s": "2.3e+12", "log10_rate_constant_per_s": {"rev-vdW-DF2": [-1.5, 0.9, 2.6], "r²SCAN+rVV10": [-1.5, 0.9, 2.6], "optB88-vdW": [-1.0, 1.4, 3.0], "RPBE": [-4.3, -1.4, 0.7], "range": [3.3, 2.8, 2.3], "range_without_RPBE": [0.5, 0.5, 0.4]}}, "from_the_gas": {"about": "Of an ideal gas that is trapped at every collision, and then either leaves or takes this step, on 15 sites a nm².", "collisions_per_site_and_s_at_10_Pa": [4100.0, 3700.0, 3500.0], "log10_chance_per_collision": {"rev-vdW-DF2": [0.0, 0.0, 0.0], "r²SCAN+rVV10": [0.0, 0.0, 0.0], "optB88-vdW": [0.0, 0.0, 0.0], "RPBE": [-18.3, -16.7, -15.5], "range": [18.3, 16.7, 15.5], "range_without_RPBE": [0.0, 0.0, 0.0]}}}, "in_rev-vdW-DF2": {"apart": {"Ta((CH3)3CN)(N(CH3)2)3*": "Ta to 4 Al and 1 Ta; N to 1 Al (×3)", "Ta((CH3)3CN)(N(CH3)2)2*": "Ta to 4 Al and 1 Ta; N to 1 Al (×2)", "N(CH3)2*": "N to 2 Al"}, "along_the_path": {"before": {"eV_against_the_top_on_the_structures_mesh": -0.57, "parting_Ta1–N29_Å": 2.33, "bonded": "Ta to 4 Al and 1 Ta; N to 1 Al (×3)"}, "top": {"eV_against_the_top_on_the_structures_mesh": 0.0, "parting_Ta1–N29_Å": 3.28, "bonded": "Ta to 3 Al and 1 Ta; N to 1 Al (×3)"}, "after": {"eV_against_the_top_on_the_structures_mesh": -0.57, "parting_Ta1–N29_Å": 3.89, "bonded": "Ta to 3 Al and 1 Ta; N to 1 Al (×2); N to 2 Al"}}, "at_the_top": {"bonds_to_the_slab_Å": {"Ta1–Al(s)": [2.83, 2.9, 3.32], "Ta1–Ta(s)": [2.94], "N15–Al(s)": [2.04], "N29–Al(s)": [1.89], "N38–Al(s)": [2.06]}, "own_bonds_Å": {"C2–C6": 1.53, "C6–C7": 1.54, "C6–C11": 1.54, "Ta1–N15": 1.9, "C6–N15": 1.49, "Ta1–N20": 2.02, "C16–N20": 1.46, "N20–C21": 1.46, "C25–N29": 1.45, "N29–C30": 1.45, "Ta1–N38": 2.13, "C34–N38": 1.48, "N38–C39": 1.48}, "bader_charge_e": -1.53, "bader_charges_e": {"Ta1": 1.64, "C2": 0.03, "C6": 0.35, "C7": 0.01, "C11": 0.01, "N15": -1.43, "C16": 0.33, "N20": -1.14, "C21": 0.33, "C25": 0.33, "N29": -1.37, "C30": 0.33, "C34": 0.3, "N38": -1.33, "C39": 0.29}, "work_function_eV": {"clean": 4.01, "with_it": 3.19}, "d_band_centre_of_the_bonded_atoms_when_clean_eV": 0.47, "largest_move_of_a_slab_atom_Å": 0.24, "wavenumbers_cm-1": "106i 50 52 58 63 80 86 110 111 122 127 135 146 173 186 192 202 214 221 227 237 248 254 257 270 273 280 287 290 317 324 328 331 343 360 374 392 402 483 487 499 507 529 561 783 885 894 902 922 925 945 981 1001 1009 1014 1026 1051 1057 1064 1066 1098 1105 1110 1116 1121 1147 1151 1188 1195 1202 1219 1227 1324 1339 1365 1377 1380 1386 1397 1401 1402 1407 1407 1410 1415 1417 1420 1422 1430 1430 1432 1437 1440 1445 1449 1456 1460 1462 1465 2805 2832 2840 2847 2861 2871 2879 2893 2896 2907 2917 2934 2944 2946 2947 2950 2976 2978 2996 2996 3009 3010 3024 3030 3032 3056 3059", "structure_Å": "Ta1 0.00 0.00 1.83; C2 -2.28 -0.24 4.62; H3 -1.62 -1.10 4.79; H4 -1.71 0.69 4.76; H5 -3.06 -0.28 5.39; C6 -2.92 -0.31 3.23; C7 -3.70 -1.63 3.11; H8 -4.12 -1.75 2.10; H9 -3.09 -2.51 3.35; H10 -4.55 -1.61 3.82; C11 -3.95 0.83 3.13; H12 -4.64 0.77 3.98; H13 -3.49 1.82 3.12; H14 -4.57 0.72 2.22; N15 -1.86 -0.21 2.18; C16 1.15 0.13 4.59; H17 0.35 -0.62 4.65; H18 2.09 -0.35 4.94; H19 0.91 0.95 5.29; N20 1.31 0.64 3.23; C21 2.53 1.43 3.17; H22 2.58 2.04 2.26; H23 3.43 0.78 3.20; H24 2.60 2.12 4.03; C25 -1.26 3.07 2.69; H26 -1.77 4.03 2.93; H27 -1.94 2.46 2.08; H28 -1.10 2.55 3.67; N29 -0.01 3.27 1.99; C30 0.83 4.19 2.74; H31 0.35 5.19 2.85; H32 1.03 3.81 3.76; H33 1.80 4.35 2.24; C34 -0.43 -3.01 2.81; H35 -0.06 -4.04 2.66; H36 -1.45 -2.95 2.41; H37 -0.44 -2.79 3.89; N38 0.45 -2.07 2.09; C39 1.84 -2.31 2.52; H40 2.12 -3.37 2.35; H41 2.55 -1.68 1.97; H42 1.95 -2.12 3.60; Ta(s) 0.23 0.28 -1.09; Al(s) 0.46 2.86 0.21; Al(s) 0.08 -2.30 0.07; Al(s) -2.26 -0.50 0.20"}}, "notes": ["Whatever has over nine atoms other than H is in a wider cell than the rest. Each energy is taken against its own cell's clean slab.", "In RPBE the reactant lies above the free molecule at this structure, so that method's rates here mean little."], "run_times": ["a search for a fragment's poses with the learned potential PET-MAD (154 atoms): 2,231 s on 16 vCPUs (AMD EPYC).", "a search for a step's saddles with the learned potential PET-MAD (154 atoms): 2,944 s on 16 vCPUs (AMD EPYC).", "rev-vdW-DF2 search for a saddle and its ends in our DFT code, with the learned potential PET-MAD choosing the steps (154 atoms): 1,741 s on 16 vCPUs (Intel Xeon).", "rev-vdW-DF2 relaxation of a slab in our DFT code (112 atoms): 74 s on 16 vCPUs (AMD EPYC).", "rev-vdW-DF2 single point on a slab in our DFT code, with a search for lower electronic states, 2 runs (112 atoms): 42 to 577 s each on 16 vCPUs (AMD EPYC).", "r²SCAN+rVV10 single point on a slab in our DFT code, with a search for lower electronic states, 2 runs (112 to 154 atoms): 257 to 277 s each on 16 vCPUs (AMD EPYC).", "optB88-vdW single point on a slab in our DFT code, with a search for lower electronic states, 2 runs (112 to 154 atoms): 103 to 210 s each on 16 vCPUs (AMD EPYC, Intel Xeon).", "RPBE single point on a slab in our DFT code, with a search for lower electronic states, 2 runs (112 to 154 atoms): 86 to 89 s each on 16 vCPUs (AMD EPYC, Intel Xeon).", "searches for saddles and their ends with a learned potential, and not DFT (154 atoms): 42 s on one shared H100.", "a run of our DFT code that needed more memory (154 atoms): 287 s on 16 vCPUs (AMD EPYC).", "rev-vdW-DF2 single point on a slab in our DFT code, with a search for lower electronic states (154 atoms): 277 s on 32 vCPUs (AMD EPYC).", "rev-vdW-DF2 force constants of an adsorbate by finite differences in our DFT code, 7 runs (154 atoms): 1,192 to 3,376 s each on 16 vCPUs (AMD EPYC, Intel Xeon)."]}